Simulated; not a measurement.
{"formula": "Ba5Sb4", "space_group": "Cmce", "property": "dielectric response", "method": {"name": "r²SCAN perturbation theory for the field, and r²SCAN+rVV10 finite displacements for the vibrations, at 0 K", "program": "dft", "known_error": "In our tests against measurements, in r²SCAN, electronic permittivities of main-group and closed-shell compounds were typically 4% too high (65 crystals), and static ones under 20 were 4% off (85, mostly measured at room temperature)."}, "notes": ["In our tests on crystals that have gaps under 1.5 eV and no Pb or Bi, the electronic permittivity was up to 40% off.", "The indices and the reflectance, at normal incidence, hold well below the gap and above the vibrations, and the polarisability is by Clausius and Mossotti's relation. A single permittivity is a mean over directions, and the single index and the reflectance follow from the mean electronic permittivity. The principal indices are listed lowest first, and the birefringence is their spread.", "Tensors have x along a and y in the plane of a and b, and a Born tensor is that of the atom at its site's listed position, with a row for each direction of the field. An element's sites are numbered in the structure's order.", "The listed frequencies are harmonic, at Γ and transverse, with each degenerate set given once. Stability away from Γ wasn't calculated.", "The values leave out spin–orbit coupling."], "caution": "Some of these results are doubtful; see the notes after them.", "values": {"static_permittivity": 18.5, "electronic_permittivity": 9.68, "ionic_permittivity": 8.86, "refractive_index": 3.11, "principal_refractive_indices": [3.11, 3.112, 3.113], "birefringence": 0.004, "reflectance_below_the_gap": 0.264, "electronic_polarisability_Å3_per_formula_unit": 65.0, "static_permittivity_tensor": [[17.6, 0, 0], [0, 17.7, 0], [0, 0, 20.3]], "electronic_permittivity_tensor": [[9.69, 0, 0], [0, 9.67, 0], [0, 0, 9.69]], "born_charges_e": [{"site": "Ba1", "mean": 2.82, "tensor": [[3.24, 0, 0], [0, 2.67, 0.44], [0, -0.43, 2.57]]}, {"site": "Ba2", "mean": 2.31, "tensor": [[2.2, -0.14, 0.12], [-0.3, 2.33, -0.04], [0.27, -0.06, 2.4]]}, {"site": "Sb1", "mean": -3.56, "tensor": [[-3.75, 0, 0], [0, -3.45, -0.49], [0, 0.02, -3.49]]}, {"site": "Sb2", "mean": -2.46, "tensor": [[-2.26, 0, 0], [0, -2.54, 0.06], [0, 0.08, -2.59]]}], "infrared_active_frequencies_cm-1": [34, 47, 51, 57, 61, 62, 66, 68, 73, 76, 84, 84, 89, 89, 95, 101, 101, 105, 107, 109, 114], "permittivity_that_each_adds": [0.97, 0.42, 0.07, 0.23, 0.0, 0.0, 0.02, 0.08, 0.04, 0.03, 0.93, 0.73, 0.8, 0.22, 0.36, 0.87, 0.85, 1.34, 0.12, 0.29, 0.5], "other_optical_frequencies_cm-1": [39, 53, 56, 60, 60, 62, 63, 64, 68, 69, 72, 73, 75, 79, 84, 84, 87, 94, 94, 101, 101, 102, 103, 105, 108, 114, 115, 116, 158, 159], "highest_polar_longitudinal_frequency_cm-1": 134}, "structure": {"cell": {"a": 17.788, "b": 9.055, "c": 9.102}, "sites": [["Ba", "4a", 0, 0, 0], ["Ba", "16g", 0.1462, 0.1697, 0.3342], ["Sb", "8d", 0.1987, 0, 0], ["Sb", "8f", 0, 0.1129, 0.6127]], "relaxed_in": "r²SCAN+rVV10", "starting_structure": "a measured one from the Crystallography Open Database"}, "ground_state": {"method": "r²SCAN+rVV10", "program": "dft", "energy_above_hull_meV_per_atom": 0, "magnetic_order": "none"}, "notes_on_the_results": {"notes": ["The least direct gap is only 0.81 eV in r²SCAN, whose gaps are usually too narrow, so the electronic permittivity and the figures that follow from it may be too large. In our tests r²SCAN's ε∞ was 7% above measurement in GaAs, but 29% in Cu₂O, whose band edge has d states.", "Of the 8.86 that the ions add to the mean permittivity, 1.34 comes from the vibration at 105 cm⁻¹ (kinetic energy 78% Sb and 22% Ba), 0.97 from that at 34 cm⁻¹ (56% Ba and 44% Sb) and 0.93 from that at 84 cm⁻¹ (76% Ba and 24% Sb). The polar vibrations' mean frequency, weighted by what each adds and taken over inverse squares, is 68 cm⁻¹.", "The lowest optical vibration's kinetic energy is 56% Ba and 44% Sb, and the highest one's 100% Sb.", "The structure's symmetry forbids piezoelectricity.", "The remaining notes are on the crystal's structure and ground state.", "In r²SCAN+rVV10, a gap as narrow as this crystal's is often half the real one, or less."]}, "run_times": {"this_property": ["r²SCAN+rVV10 finite-difference Γ-point phonons with their ground state (18 atoms, 36 k-points): 3.1 min on 16 vCPUs (AMD EPYC).", "r²SCAN DFPT permittivity and Born charges with their ground state (18 atoms, 36 k-points, further k-points of its own for the field's response): 14 min on 4 vCPUs (Intel Xeon).", "Together these used 1.7 vCPU-hours."]}}